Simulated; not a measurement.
{"formula": "CuP10", "space_group": "P-1", "property": "point defect", "of": {"defect": "Ge on P's site", "site": ["P", "2i", 0.5002, 0.6278, 0.2487]}, "method": {"name": "DD-RSH-CAM supercell at one k-point, with the atoms held where r²SCAN+rVV10 left them after a search in PBEsol, and corrected for its size", "program": "VASP 6.6.1, with our DFT code for the band gap and the permittivities, and pydefect 0.10.1 for the correction", "known_error": "Four deep acceptors' levels were 0.4 to 1.2 eV deeper than measured."}, "notes": ["Only the nearest neighbours are listed, so longer bonds may be left out.", "The remaining notes are on the crystal's structure and ground state.", "The gap in r²SCAN+rVV10 is typically 20 to 30% too narrow, by our tests."], "caution": "Some of these results are doubtful; see the notes after them.", "structure": {"cell": {"a": 7.114, "b": 11.495, "c": 11.83, "alpha": 68.08, "beta": 83.5, "gamma": 84.02}, "sites": [["Cu", "2i", 0.2294, 0.1176, 0.468], ["Cu", "2i", 0.2262, 0.823, 0.7524], ["P", "2i", 0.0542, 0.3203, 0.9201], ["P", "2i", 0.0547, 0.5482, 0.6916], ["P", "2i", 0.0619, 0.8305, 0.462], ["P", "2i", 0.0672, 0.1018, 0.2005], ["P", "2i", 0.1626, 0.8968, 0.2638], ["P", "2i", 0.1672, 0.6307, 0.5004], ["P", "2i", 0.1725, 0.1276, 0.0086], ["P", "2i", 0.1848, 0.355, 0.7338], ["P", "2i", 0.2258, 0.4393, 0.9776], ["P", "2i", 0.2491, 0.2044, 0.259], ["P", "2i", 0.2504, 0.9054, 0.5453], ["P", "2i", 0.239, 0.6117, 0.795], ["P", "2i", 0.4796, 0.4271, 0.2918], ["P", "2i", 0.4892, 0.6497, 0.0567], ["P", "2i", 0.4766, 0.9063, 0.2677], ["P", "2i", 0.4881, 0.1594, 0.5327], ["P", "2i", 0.4794, 0.6381, 0.5127], ["P", "2i", 0.4849, 0.1471, 0.0131], ["P", "2i", 0.4925, 0.8862, 0.7923], ["P", "2i", 0.5002, 0.6278, 0.2487]], "relaxed_in": "r²SCAN+rVV10", "starting_structure": "a calculated one from the Materials Project"}, "values": {"host_band_gap_eV": 1.73, "stable_charges": null, "transition_levels": [{"charges": "+1/0", "above_valence_band_eV": null, "below_conduction_band_eV": null}, {"charges": "0/-1", "above_valence_band_eV": null, "below_conduction_band_eV": null}]}, "ground_state": {"method": "r²SCAN+rVV10", "program": "our DFT code", "energy_above_hull_meV_per_atom": 0, "magnetic_order": "none"}, "notes_on_the_results": {"notes": ["Charges from +1 to −1 were calculated, in a supercell of 88 atoms whose images lie 12.9 Å apart. There, at one mean-value k-point, away from Γ, VASP relaxed eleven defect structures with PBEsol, and then, with r²SCAN+rVV10, the best at each charge that the defect held. A relaxation stops, often at its first step in the second functional, once it is predicted to gain under 4 meV more in the first or 8 meV in the second, and that gain is counted. One that runs out of steps may have up to 50 meV left. The size correction (after Kumagai and Oba) uses a static permittivity of 7.8 to 12.4 by axis. Of three sites it is on the one that is lowest at a charge of −1, by 0.05 and 0.77 eV in PBEsol. Its other charges were started only there, and on another site its levels may differ. Of the 20 sites that P has, only three were calculated.", "VASP then ran DD-RSH-CAM on three of the defect's structures and on the perfect cell, with the atoms held. Those are the states that were stable in r²SCAN or might become so, and the hybrid hasn't tested any other charge. The valence-band top is the perfect cell's highest level, moved by r²SCAN's step from its k-point to the true top, and the gap of 1.7 eV is DD-RSH-CAM's by our DFT code. DD-RSH-CAM's share of exact exchange falls from 100% at short range to 11% at long range, which is the inverse of the crystal's electronic permittivity, and is half way between at 0.4 Å. In our tests DD-RSH-CAM gives Cu₂O its measured gap, but makes those of CuCl, CuBr and CuI 0.5 to 0.8 eV too wide.", "A carrier is widely spread in the hybrid. In so small a cell its exchange with itself and the size correction then make its level too deep, so that isn't settled. In our tests such acceptors came out 0.15 to 0.35 eV deeper than measured.", "As the Fermi level rises through the gap, the defect's charge seems to go from +1 to 0, then −1. (+1/0) isn't settled, and came out 0.30 eV above the valence-band top and 1.43 eV below the conduction-band bottom. (0/−1) isn't settled, and came out 0.66 eV above the valence-band top and 1.07 eV below the conduction-band bottom.", "Counting from the valence-band top, the study from r²SCAN+rVV10's energies, in HSE06's gap of 1.7 eV, has (+1/0) at 0.16 eV; (0/−1) shallow, about 0.21 eV from the valence-band top by a hydrogen-like model. That puts (+1/0) 1.51 eV below HSE06's conduction-band bottom.", "At a charge of −1, it has 3 P at 2.36 to 2.49 Å, where P had 3 P at 2.19 to 2.31 Å, and lies 0.3 Å off the site. At a charge of 0, with one unpaired electron and 32% of the atoms' spin on one Ge and one P, it has 3 P at 2.37 to 2.47 Å, where P had 3 P at 2.19 to 2.31 Å, and lies 0.3 Å off the site. At a charge of +1, it has 5 P at 2.38 to 2.87 Å, where P had 3 P at 2.19 to 2.31 Å, and lies 0.4 Å off the site.", "At a charge of +1 and 0 a carrier has a wide orbital, which in so small a cell gains up to 0.16 eV too much by exchange with itself, so it may be bound that much less."]}, "run_times": {"this_property": ["Our DFT code, r²SCAN DFPT permittivity and Born charges with their ground state (44 atoms, 36 k-points, further k-points of its own for the field's response): 4.6 min on 16 vCPUs (AMD EPYC).", "Our DFT code, RPA@r²SCAN dielectric matrix at one q-point with its ground state (44 atoms, 2 k-points, 3,711 empty bands, 100 eV screening cutoff): 7.2 min on 16 vCPUs (AMD EPYC).", "Our DFT code, DD-RSH-CAM single point (44 atoms, 8 k-points): 5.5 min on 32 vCPUs (AMD EPYC).", "Our DFT code, DD-RSH-CAM's screened stand-in single point with band energies (44 atoms, 8 k-points, bands at 5 k-points): 8.7 min on 32 vCPUs (Intel Xeon).", "Our DFT code, r²SCAN single point, 2 runs (44 atoms): 15 s (12 k-points) and 27 s (54 k-points) on 16 vCPUs (AMD EPYC).", "Our DFT code, r²SCAN single point with band energies, 3 runs (44 atoms, 12 k-points): from 28 s (bands at 45 k-points) to 51 s (bands at 84 k-points) on 16 vCPUs (AMD EPYC), summing to 1.9 min.", "Our DFT code, HSE06 single point with band energies (44 atoms, 8 k-points, bands at 5 k-points): 7.0 min on 32 vCPUs (AMD EPYC).", "Our DFT code, r²SCAN single point with band energies (44 atoms, 24 k-points, bands at 4 k-points): 15 s on 16 vCPUs (AMD EPYC).", "Our DFT code, r²SCAN DFPT Γ-point phonons, permittivity and Born charges with their ground state (44 atoms, 36 k-points, further k-points of its own for the field's response): 10 min on 16 vCPUs (AMD EPYC).", "pydefect, finite-size charge corrections, 12 runs: 2 to 3 s each on 4 vCPUs (AMD EPYC), summing to 28 s.", "Its runs, timed or not, include those on the perfect crystal, and the semilocal search for the defect's structures."]}}